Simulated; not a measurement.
{"property": "capture of carriers at a defect's level", "host": "wurtzite AlN", "formula": "AlN", "space_group": "P6_3mc", "defect": "Y on a site of Al next to an interstitial N", "symbol": "Y_Al–N_i", "level": "(+3/+2)", "method": "Every value is calculated by DFT, and not measured, in our plane-wave PAW DFT code. Each is under its method's name: the screened hybrid HSE06; DD-r²SCAN, which is r²SCAN with a share of 1/ε∞ = 0.236 of unscreened exact exchange; the middle-range hybrid HISS; or plain r²SCAN, whose gap is too narrow. The cell has 160 sites, on r²SCAN's lattice, with one mean-value k-point and smooth cutoffs centred on 480 eV (HSE06 and HISS) and 510 eV (DD-r²SCAN and r²SCAN). Each charge's start came from a search of many sites, shapes and spins in r²SCAN and HSE06, on an earlier build. HSE06 relaxed those starts. To find two states that a downhill path joins, one charge's structure is then given the other charge and relaxed. Each method relaxed both states at those spins, and followed each along the line through the minima, with closed shells kept unpolarised. Lower electronic states were searched for at both minima's structures, and not at the other points. The points take a looser SCF tolerance than the default, which moved a test's energy by under 0.2 meV. Where the carrier leaves its orbital on the defect, the difference of the two curves is extended as a straight line. Levels have Kumagai and Oba's correction (Phys. Rev. B 89, 195205), and count from that method's own band edges. The ions beyond the cell are added, as a second vibration that a point charge displaces, to the relaxation energies, Huang–Rhys factors, light, barriers and cross-sections. Cross-sections follow Alkauskas, Yan and Van de Walle (Phys. Rev. B 90, 075202), on each method's anharmonic curves. All take HSE06's electron–phonon coupling with the bands within 26 meV of the edge, uncorrected for the cell's charge, and a point charge's Sommerfeld factor at HSE06's harmonic mean mass. That analysis is by our own code. There is no spin–orbit coupling, dispersion term, vibrational entropy or narrowing of the gap by vibrations.", "lab_check": {"result": "This kind missed most of the marks that were set before it was compared with measurements. Only its levels passed. The figures are HSE06's, mostly for Si, Ge and GaN, and no gate oxide or silicon nitride was checked.", "levels": "Passed in HSE06 and DD-r²SCAN, and missed in the other two. 55 of 57 were found, and missed by 0.13 eV on average (10% of the gap), and by up to 0.67. DD-r²SCAN's missed by 0.13, HISS's by 0.18 and r²SCAN's by 0.28. Differences within a host missed by 0.14 eV, which is 90% of their mean size, though those over 0.2 eV had the right sign in 93% of pairs. The only three in oxides (Ga₂O₃ and ZnO) were all about 0.4 eV too shallow (34 to 71% of their depth). HSE06's gaps of GaN and AlN are 8% too narrow, and the other hybrids' 5 to 16% too wide. Oxides' gaps may be further off.", "relaxation_energies": "Missed. 20 were too large by 0.17 eV on average (53% of the measured mean), as an offset and not a factor, and the other hybrids' were larger still. In GaN about 0.07 eV of that comes from how the measured ones are defined. Changes within a host were good to 28%, and those over 0.1 eV had the right sign in 96% of pairs. Ten phonon energies were 37% too low, largely as they leave out the ions beyond the cell.", "light": "Missed. All 16 energies were too low, by 0.45 eV on average (17%; DD-r²SCAN's missed by 12% and HISS's by 11%) and by up to 1.3 in ZnO, though changes over 0.2 eV within a host all had the right sign. Ten widths in GaN were within 11% on average, but their order was unreliable.", "cross_sections": "Missed badly. 30 of 44 got a value. The 16 that release under three times their relaxation energy were off by a median factor of 10, and by up to 10⁵. The other 14 were off by a median factor of about 6,000, and by up to 10¹⁰ or more, nearly all too low, as were all 7 at attractive centres.", "barriers": "Missed. The cross-sections' own had a value for only 11, which missed by 0.02 eV on average, or as much as their size. Of the 16 classical barriers on the curves, 8 were under 0.1 eV, and the rest were 0.12 to 2.3 eV. So a high barrier or a small cross-section here doesn't show that the real capture is slow."}, "known_error": "A random sample, of 69 levels of 25 defects, was repeated in HSE06 in a cell about twice as large, at one k-point. In gaps over 2 eV the levels moved by 0.3% of the gap on average, the relaxation energies by 1.5% of their mean and the barriers by 5% of theirs. In narrower gaps those were 1.3%, 7% and 27%, the last mostly in a few cases. Cross-sections typically moved under twofold, but at worst by over 10⁵ (in Ge). By the later, fuller set of those repeats, about one in nine distances between the minima, and one in seven Huang–Rhys factors, moved by 10% or more. Searching 26 crossings in all coordinates changed their barriers by about 20% of their mean, and lowered 5 by over 0.1 eV. In a small cell, VASP's HSE06 repeated 172 sums of the two relaxation energies to 0.3% of their mean in the wider gaps, and to 0.5% in the narrower. In one more it ended in another electronic state, and was 55% higher. A barrier that rests on an extended curve is rough. Searching 61 defects again, with three times the random moves, found a lower state at 7 of their 183 stable charges (4%).", "definitions": "Q is the mass-weighted distance along the straight line from the higher charge's minimum (x = 0) to the lower's (x = 1). A charge's relaxation energy is its energy at the other's structure above its own minimum. Its phonon energy is from the cell's curvature along Q about that minimum, and its Huang–Rhys factor counts the phonons in its relaxation. A barrier on the curves is the least classical energy at which the two states meet, with the carrier at its band's edge. Tunnelling or a crossing off the line can make a real activation energy far lower, and a repulsive centre's field adds to it. Marcus's is (released − λ)²/4λ, for the mean relaxation energy λ, where the two are within twofold. A capture is inverted if it releases more than the final charge's relaxation energy. Light's energies are vertical ones, between the level and that band's edge. They're given where they lie in the gap and both charges keep the carrier on the defect, and don't show that it glows. A width is at half height, for a Gaussian. It takes one vibration along the line for all those in the cell, and so is narrower than they would give wherever soft and stiff ones both take part. A cross-section is for direct capture by many phonons alone, into one final structure, and is the coefficient over √(3kT/m), with the density-of-states mass. It leaves out capture through excited or hydrogen-like states, other vibrations, Auger capture and light, so a real one can be far larger. The carrier is taken to be in its band, though many oxides trap holes by themselves. A host's atom between the sites, with an empty site beside it, has sometimes just swung aside by about 1 Å, with its bonds whole. A small v is a vacancy.", "notes_with_values_in_HSE06_unless_they_name_another_method": ["Some of these results are doubtful; see the notes after them."], "band_gap_eV": {"HSE06": 5.59, "DD-r²SCAN": 6.65, "HISS": 6.62, "r²SCAN": 4.91}, "level_above_valence_band_eV": {"HSE06": 0.89, "DD-r²SCAN": 1.22, "HISS": 1.17, "r²SCAN": 0.35}, "distance_between_the_minima_u½Å": {"HSE06": 1.69, "DD-r²SCAN": 1.71, "HISS": 1.76, "r²SCAN": 1.63}, "longest_move_of_an_atom_Å": {"HSE06": 0.21, "DD-r²SCAN": 0.21, "HISS": 0.21, "r²SCAN": 0.21}, "part_of_each_relaxation_energy_from_ions_beyond_the_cell_eV": 0.2, "states": [{"charge": 3, "net_spin_μB": 0, "structure_in_HSE06": "One N lies between the sites, with 2 N at 1.24 to 1.38 Å, 1 Al at 1.89 Å and 1 Y at 2.76 Å. One Y lies on a 4-fold site of Al, with 6 N at 2.13 to 3.05 Å. Those two atoms are 2.76 Å apart. Of the host's other atoms, these have drawn together: N–Al from 3.08 to 2.20 Å and Al–N from 3.08 to 2.21 Å. Of the host's other atoms, these have drawn apart: Al–N from 1.89 to 2.83 Å and Al–N from 1.90 to 3.12 Å.", "relaxation_energy_eV": {"HSE06": 1.1, "DD-r²SCAN": 1.16, "HISS": 1.24, "r²SCAN": 0.96}, "phonon_energy_meV": {"HSE06": 53, "DD-r²SCAN": 54, "HISS": 54, "r²SCAN": 52}, "Huang_Rhys_factor": {"HSE06": 19.0, "DD-r²SCAN": 20.0, "HISS": 21.0, "r²SCAN": 16.0}}, {"charge": 2, "net_spin_μB": 1, "structure_in_HSE06": "One N lies between the sites, with 2 N at 1.31 to 1.48 Å, 2 Al at 1.83 to 2.23 Å and 1 Y at 2.54 Å. One Y lies on a 4-fold site of Al, with 6 N at 2.14 to 3.02 Å. Those two atoms are 2.54 Å apart. Of the host's other atoms, these have drawn together: Al–N from 3.08 to 2.28 Å. Of the host's other atoms, these have drawn apart: Al–N from 1.89 to 2.86 Å and Al–N from 1.90 to 3.11 Å.", "relaxation_energy_eV": {"HSE06": 1.09, "DD-r²SCAN": 1.16, "HISS": 1.22, "r²SCAN": 1.0}, "phonon_energy_meV": {"HSE06": 53, "DD-r²SCAN": 54, "HISS": 54, "r²SCAN": 51}, "Huang_Rhys_factor": {"HSE06": 19.0, "DD-r²SCAN": 20.0, "HISS": 21.0, "r²SCAN": 17.0}}], "electron_capture": {"reaction": "Y_Al–N_i(+3) + e⁻ → Y_Al–N_i(+2)", "centre": "attractive", "energy_released_eV": {"HSE06": 4.7, "DD-r²SCAN": 5.42, "HISS": 5.45, "r²SCAN": 4.55}, "barrier_on_the_curves_eV": {"HSE06": "over 2.5", "DD-r²SCAN": "over 2.5", "HISS": "over 2.5", "r²SCAN": "over 2.5"}, "Marcus's_barrier_eV": {"HSE06": "over 2.5", "DD-r²SCAN": "over 2.5", "HISS": "over 2.5", "r²SCAN": "over 2.5"}, "emitted_light_eV": {"HSE06": 3.61, "DD-r²SCAN": 4.27, "HISS": 4.23, "r²SCAN": 3.56}, "its_width_at_0_K_eV": {"HSE06": 0.6, "DD-r²SCAN": 0.62, "HISS": 0.63, "r²SCAN": 0.57}, "absorbed_light_that_frees_the_carrier_eV": {"DD-r²SCAN": 6.59}, "doubts_on_the_cross_section": "In HSE06 the capture releases over three times its relaxation energy, where one vibration gives far too little, and other routes usually take over. An attractive centre often captures much faster through its hydrogen-like states.", "direct_multiphonon_cross_section_at_300_K_cm²": {"HSE06": "under 1e-24", "DD-r²SCAN": "under 1e-24", "HISS": "under 1e-24", "r²SCAN": "under 1e-24"}, "in_HSE06": {"coupling_eV_per_u½Å": 0.0093, "coupling_taken_at": "Y_Al–N_i(+2)", "Sommerfeld_factor_at_300_K": 33.0}}, "hole_capture": {"reaction": "Y_Al–N_i(+2) + h⁺ → Y_Al–N_i(+3)", "centre": "repulsive", "energy_released_eV": {"HSE06": 0.89, "DD-r²SCAN": 1.22, "HISS": 1.17, "r²SCAN": 0.35}, "barrier_on_the_curves_eV": {"HSE06": 0.01, "DD-r²SCAN": 0.0, "HISS": 0.0}, "Marcus's_barrier_eV": {"HSE06": 0.01, "DD-r²SCAN": 0.0, "HISS": 0.0, "r²SCAN": 0.1}, "emitted_light_eV": {"DD-r²SCAN": 0.06}, "absorbed_light_that_frees_the_carrier_eV": {"HSE06": 1.98, "DD-r²SCAN": 2.38, "HISS": 2.39, "r²SCAN": 1.35}, "doubts_on_the_cross_section": "A point charge overstates the repulsion of so heavy or weakly screened a carrier.", "direct_multiphonon_cross_section_at_300_K_cm²": {"HSE06": 2.4e-20, "DD-r²SCAN": 3.5e-20, "HISS": 3.4e-20, "r²SCAN": 8.8e-22}, "its_range_among_the_hybrids_in_decades": 0.2, "in_HSE06": {"coupling_eV_per_u½Å": 0.034, "coupling_taken_at": "Y_Al–N_i(+3)", "Sommerfeld_factor_at_300_K": 4.3e-06, "coefficient_at_300_K_cm³_per_s": 2.2e-13, "cross_section_cm²": {"150 K": 6e-22, "450 K": 1.2e-19}, "its_activation_energy_near_300_K_eV": 0.12}}, "agreement_between_methods": {"the_level_lies": {"in the gap's lower half": "HSE06, DD-r²SCAN, HISS and r²SCAN"}, "the_lower_barrier_on_the_curves_is": {"the hole's": "HSE06, DD-r²SCAN, HISS and r²SCAN"}, "the_electron's_capture_is": {"inverted": "HSE06, DD-r²SCAN, HISS and r²SCAN"}, "the_hole's_capture_is": {"not inverted": "HSE06, HISS and r²SCAN", "inverted": "DD-r²SCAN"}, "range_of_λ_among_the_hybrids_as_percent_of_its_mean": 11}, "atoms_in_HSE06": {"orbital_that_takes_the_carrier": "By Löwdin's projections at x = 0.5 and one k-point, which can make like atoms differ, it has 37% on N1 (mostly p), 28% on N2 (mostly p), 8% on N3 (mostly p) and 6% on Y1 (mostly d), and 1% on the half of the atoms that is furthest from the defect.", "bonds_and_near_distances_that_change_most_Å_from_+3_to_+2": ["N8–Al2 2.205 → 2.471", "N1–Y1 2.756 → 2.539", "Al3–N2 2.010 → 1.883", "Al2–N2 2.033 → 1.923", "Al4–Al2 2.635 → 2.736", "Al5–Al2 2.629 → 2.727"], "columns": "atom | place at x = 0, in Å from the defect's middle | move to x = 1, in Å | moments at x = 0 and 1, in μB | Bader charges likewise", "nearest_atoms": ["N1 | 0.79 0.96 -0.60 | -0.16 -0.09 0.11 | 0.00 0.38 | -0.36 -0.58", "Y1 | -0.79 -0.96 0.60 | -0.01 0.03 -0.02 | 0.00 0.06 | 2.02 2.02", "N2 | 1.07 -0.25 -0.54 | 0.02 -0.11 0.07 | 0.00 0.28 | -0.94 -1.21", "N3 | 0.65 1.49 -1.87 | -0.01 0.00 0.03 | 0.00 0.06 | -1.42 -1.59", "Al1 | 0.67 2.20 0.82 | -0.03 -0.04 -0.01 | 0.00 0.02 | 2.48 2.48", "N4 | -0.89 -3.00 -0.01 | 0.01 0.00 0.00 | 0.00 0.00 | -2.32 -2.34", "N5 | -2.59 0.01 0.00 | -0.03 0.02 -0.01 | 0.00 0.01 | -2.32 -2.33", "N6 | -0.89 -1.00 2.77 | 0.01 0.01 0.00 | 0.00 0.00 | -2.35 -2.36", "Al2 | 0.74 -0.32 -2.54 | 0.02 -0.02 0.19 | 0.00 0.02 | 2.49 2.49", "N7 | 2.31 2.72 0.14 | -0.01 -0.01 0.02 | 0.00 0.02 | -2.43 -2.46", "Al3 | 2.41 -1.11 0.69 | -0.01 0.01 -0.03 | 0.00 0.03 | 2.47 2.48", "N8 | 0.67 -0.15 -4.74 | 0.00 -0.01 -0.08 | 0.00 0.00 | -2.51 -2.50", "Al4 | -1.00 -1.08 -4.37 | 0.03 0.02 0.01 | 0.00 0.00 | 2.48 2.48", "Al5 | 2.36 -1.10 -4.46 | -0.03 0.01 0.01 | 0.00 0.00 | 2.49 2.49"]}, "curves_in_HSE06": {"columns": "x | Q in u½Å | the cell's energy in eV above its own minimum, of Y_Al–N_i(+3) | of Y_Al–N_i(+2). Brackets mark a point that the curve leaves out, as one charge's electrons are changing their state there or before it, and a dash one that wasn't obtained.", "points": ["-1.59 | -2.69 | 2.620 | 5.490", "-1.19 | -2.00 | 1.411 | 3.950", "-0.79 | -1.32 | 0.607 | 2.698", "-0.39 | -0.65 | 0.144 | 1.672", "0.00 | 0.00 | 0.000 | 0.894", "0.25 | 0.42 | 0.059 | 0.511", "0.50 | 0.84 | 0.233 | 0.231", "0.75 | 1.26 | 0.517 | 0.058", "1.00 | 1.69 | 0.904 | 0.000", "1.39 | 2.34 | 1.677 | 0.145", "1.79 | 3.01 | 2.615 | 0.605", "2.19 | 3.69 | (3.604) | 1.399", "2.62 | 4.42 | – | 2.563"]}, "host_crystal": {"primitive_cell_Å": ["3.1071 0.0000 0.0000", "-1.5536 2.6908 0.0000", "0.0000 0.0000 4.9789"], "supercell_matrix": [[-4, 0, 0], [1, -2, 2], [2, 5, 0]], "nearest_image_Å": 12.4, "means_over_directions_in_r²SCAN": {"optical_permittivity": 4.24, "static_permittivity": 8.23, "mean_longitudinal_optical_phonon_meV": 113}, "masses_of_one_band_and_valley_in_HSE06": {"electron": {"density_of_states": 0.3, "harmonic_mean": 0.3}, "hole": {"density_of_states": 1.6, "harmonic_mean": 0.64}}}, "notes_on_the_results": {"notes_with_values_in_HSE06_unless_they_name_another_method": ["This Y_Al–N_i(+2) lies 0.67 eV above the lowest that was found at that charge, and so is metastable. The level between the two charges' lowest states is at 0.22 eV from the valence band's edge."]}, "run_times": ["HSE06 relaxation and search for lower electronic states in our DFT code, 4 runs (161 atoms): 20 to 23 s each on one H100.", "HSE06 in our DFT code: both charges' relaxations, the points of both curves, and the searches for lower electronic states (161 atoms): 111 s on one H100.", "HSE06 relaxation of the perfect supercell, and band edges in the primitive cell, in our DFT code (160 atoms): 16 s on one H200.", "HSE06 electron–phonon couplings with the band edges in our DFT code (161 atoms): 73 s on one H100.", "DD-r²SCAN in our DFT code: both charges' relaxations, the points of both curves, and the searches for lower electronic states (161 atoms): 146 s on one H100.", "DD-r²SCAN relaxation of the perfect supercell, and band edges in the primitive cell, in our DFT code (160 atoms): 17 s on one H200.", "HISS in our DFT code: both charges' relaxations, the points of both curves, and the searches for lower electronic states (161 atoms): 213 s on one H100.", "HISS relaxation of the perfect supercell, and band edges in the primitive cell, in our DFT code (160 atoms): 34 s on one H200.", "r²SCAN in our DFT code: both charges' relaxations, the points of both curves, and the searches for lower electronic states (161 atoms): 736 s on 32 vCPUs (AMD EPYC 9755).", "r²SCAN relaxation of the perfect supercell, and band edges in the primitive cell, in our DFT code (160 atoms): 12 s on one H200."]}